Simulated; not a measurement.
{"formula": "La2ZnTiO6", "space_group": "R-3", "property": "orbital make-up of the electronic states", "method": {"name": "r²SCAN, with Löwdin's projections of the states", "program": "our DFT code", "known_error": "In our tests on 61 crystals, our DFT code and VASP agreed within 0.05 eV on a centre and 1 point on a share nine times in ten, but another choice of orbitals often changes a share by 10 to 60% of itself, and typically moves a centre by 0.1 eV, or by 0.3 for an early metal's d and 0.7 for a metal's p."}, "notes": ["Our DFT code projects the states on free atoms' orbitals, made orthogonal by Löwdin's method, and our own script averages over energy, so counts and shares are approximate.", "A shell's centre is the mean energy of the middle 80% of its filled states, over all its element's atoms, and its marks are the means around their 10% and 90% points. Its count includes its share of the bonds, so a formally empty shell has one too.", "What a shell has below the lowest energy that is counted, as in the 2s bands of N, O and F, is left out, so its count can be short.", "In our tests against measurement (in arXiv:1505.05245 and arXiv:2007.11150), r²SCAN put the d states of Zn and Cd 1.6 to 3.2 eV too high.", "Energies are from the valence-band top, and states are counted down to −12 eV, or −17 for Zn 3d. A shell may have gaps between its marks, so its centre is a mean and needn't be a level. Weight in a distant band can pull a mark far out, and the centre too.", "The shares of the highest filled and the lowest empty state are means over any states that are degenerate with them. Those within 0.3 eV can differ, since a flatter band nearby can outweigh that state.", "The rest of the states lies in shells that aren't named, such as most elements' outer s, or in no orbital, as between the atoms. Most metals' empty p shells aren't projected on, so their neighbours' counts and shares take in part of that weight.", "The d shell of La is wide enough to take in part of the neighbours' states, so its weight in the filled states can be too high.", "The f shell of La is empty in the free atom, so its count is mixed in from other states, and its weight in the filled states depends much on the projection.", "r²SCAN puts the empty f levels of La too low, so their share of the lowest empty states can be too high.", "The remaining notes are on the crystal's structure and ground state.", "In a wide-gap oxide of Ti, V, Nb, Ta, Mo or W, the gap in r²SCAN is typically 0 to 15% below the measured edge of absorption, by our tests."], "structure": {"cell": {"a": 5.623, "c": 13.456}, "sites": [["La", "6c", 0, 0, 0.2498], ["Zn", "3a", 0, 0, 0], ["Ti", "3b", 0, 0, 0.5], ["O", "18f", 0.0134, 0.432, 0.2485]], "relaxed_in": "r²SCAN", "starting_structure": "a calculated one from the Alexandria database"}, "values": {"filled_shells": {"La 5d": {"electrons_per_atom": 1.1, "centre_eV": -2.82, "lower_mark_eV": -4.6, "upper_mark_eV": -1.2}, "La 4f": {"electrons_per_atom": 0.2, "centre_eV": -1.91, "lower_mark_eV": -3.9, "upper_mark_eV": -0.8}, "Zn 3d": {"electrons_per_atom": 9.9, "centre_eV": -4.27, "lower_mark_eV": -5.1, "upper_mark_eV": -1.7}, "Ti 3d": {"electrons_per_atom": 1.9, "centre_eV": -3.22, "lower_mark_eV": -4.9, "upper_mark_eV": -1.5}, "O 2p": {"electrons_per_atom": 4.9, "centre_eV": -2.27, "lower_mark_eV": -4.5, "upper_mark_eV": -0.6}}, "shares_within_0.3_eV_of_the_valence_band_top_percent": {"O 2p": 80, "Zn 3d": 14, "La 5d": 1, "Ti 3d": 1, "La 4f": 1, "the rest": 3}, "shares_within_0.3_eV_of_the_conduction_band_bottom_percent": {"Ti 3d": 73, "O 2p": 12, "La 4f": 7, "La 5d": 6, "the rest": 3}, "shares_of_the_highest_filled_state_percent": {"O 2p": 81, "Zn 3d": 16, "La 5d": 1, "La 4f": 1, "the rest": 2}, "shares_of_the_lowest_empty_state_percent": {"Ti 3d": 76, "La 5d": 9, "O 2p": 7, "La 4f": 6, "the rest": 2}}, "ground_state": {"method": "r²SCAN", "program": "our DFT code", "energy_above_hull_meV_per_atom": 10, "magnetic_order": "none"}, "notes_on_the_results": {"notes": ["The remaining notes are on the crystal's structure and ground state.", "The crystal lies 10 meV per atom above another structure of this formula, a measured one (COD 2100561) in space group P2_1/c."]}, "run_times": {"this_property": ["Our DFT code, r²SCAN single point with density of states (10 atoms, 6×6×6 k-mesh, 12×12×12 k-mesh for the density of states): 15 s on 16 vCPUs (AMD EPYC)."]}}